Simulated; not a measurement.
{"formula": "V2Co2Pt", "space_group": "P4/mbm", "property": "plasma frequency and Fermi velocity", "method": {"name": "r²SCAN", "program": "The DFT code and BoltzTraP2 26.3.1", "known_error": "In our tests on 28 metals, its plasma frequencies missed the measured ones by 13% in the median and were mostly too high, most of all in the magnets Fe and FeSn, at 1.7 and 2.6 times the measured."}, "notes": ["BoltzTraP2 interpolated the bands from 702 irreducible k-points. The sums over the Fermi surface are at 300 K, without spin–orbit coupling. The plasma frequency is Drude's, unscreened. All electrons are taken to have one mean free path λ, which isn't calculated. Correlations that make electrons heavier are left out.", "These are the figures of the magnetic order that is given, and can change much with that order.", "The remaining notes are on the crystal's structure and ground state.", "r²SCAN puts the magnetic metals Cr, Fe and Co too low in energy beside many of their compounds, so one that has been made can seem unstable, most of all where that element is among its competing phases.", "r²SCAN can give a metal moments that are too large, or that the real one lacks, and can choose the wrong order."], "structure": {"cell": {"a": 6.658, "c": 2.76}, "sites": [["V", "4g", 0.1705, 0.6705, 0], ["Co", "4h", 0.3709, 0.8709, 0.5], ["Pt", "2b", 0, 0, 0.5]], "relaxed_in": "r²SCAN", "starting_structure": "a calculated one from the Alexandria database"}, "values": {"plasma_frequency_eV": 2.32, "rms_fermi_velocity_1e5_m_per_s": 2.65, "resistivity_times_mean_free_path_1e-16_ohm_m2": 27.8, "lowest_plasma_frequency_eV": 1.96, "highest_plasma_frequency_eV": 2.92, "resistivity_times_mean_free_path_along_best_axis_1e-16_ohm_m2": 18.1, "resistivity_times_mean_free_path_along_worst_axis_1e-16_ohm_m2": 38.1}, "ground_state": {"method": "r²SCAN", "program": "dft", "energy_above_hull_meV_per_atom": 84, "magnetic_order": "antiferromagnetic"}, "notes_on_the_results": {"notes": ["The plasma frequency is 1.96 eV in the ab plane and 2.92 along c, with a root mean square of 2.32. On their own k-mesh, these sums have 0.36 states per eV and atom at the Fermi level.", "The resistivity times λ is 38.1 × 10⁻¹⁶ Ω m² in the ab plane and 18.1 along c, with a harmonic mean of 27.8."]}, "run_times": {"this_property": ["r²SCAN single point with band energies, 6 runs (10 atoms, 704 k-points, spin-polarised): from 22 s (bands at 108 k-points) to 34 s (bands at 320 k-points) on 16 vCPUs (AMD EPYC), summing to 2.8 min.", "BoltzTraP2, band interpolation and Boltzmann transport, 3 runs (10 atoms, 16 bands): from 10 s (108 irreducible k-points) to 14 s (702 irreducible k-points) on 4 vCPUs (AMD EPYC), summing to 36 s.", "Together these used 48 vCPU-minutes."]}}